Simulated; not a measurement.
{"formula": "KAg2PuCl6", "space_group": "R-3", "property": "band gap", "method": {"name": "HSE06, without phonons or spin–orbit coupling", "program": "dft", "known_error": "We have no test on such magnets, and in our tests on four magnetic dioxides of actinides HSE06 missed the measured gap by 0.3 eV on average."}, "notes": ["Spin–orbit coupling, which is left out, splits a partly filled f shell, and may change this gap markedly.", "Coordinates of k are in the reciprocal axes of the conventional cell.", "The remaining notes are on the crystal's structure and ground state.", "A partly filled 5f shell has several states in r²SCAN, and a calculation can end in one that is up to 0.1 eV per atom above the lowest, with another gap and another ranking of the magnetic orders.", "r²SCAN puts the filled 5f levels of plutonium too high and the empty ones too low, so the real gap may be much wider than r²SCAN's, as it was by 1.5 to 2 eV in our tests of three dioxides.", "r²SCAN+rVV10 can choose the wrong magnetic order, or give one to a crystal that really has none."], "caution": "The crystal's structure or ground state is in some doubt; see the notes after the results.", "structure": {"cell": {"a": 7.058, "c": 19.591}, "sites": [["K", "3a", 0, 0, 0], ["Ag", "6c", 0, 0, 0.3194], ["Pu", "3b", 0, 0, 0.5], ["Cl", "18f", 0.0151, 0.3755, 0.0818]], "relaxed_in": "r²SCAN+rVV10", "starting_structure": "a calculated one from the Alexandria database"}, "values": {"band_gap_eV": 3.52, "gap_type": "direct", "valence_top_at": "zone-boundary point k = (0, 0.5, 1)", "conduction_bottom_at": "zone-boundary point k = (0, 0.5, 1)", "least_direct_gap_eV": 3.52, "band_gap_with_spin_orbit_eV": null}, "ground_state": {"method": "r²SCAN+rVV10", "program": "dft", "energy_above_hull_meV_per_atom": 71, "band_gap_eV": 1.08, "band_gap_with_spin_orbit_eV": 0.93, "magnetic_order": "ferromagnetic", "kind_of_order_is_decided_in_this_method": false}, "notes_on_the_results": {"notes": ["Both edges belong to the majority spin.", "The conduction bands are as low at a point near k = (0.14, 0.27, 0.46), to within 0.01 eV.", "HSE06 with spin–orbit coupling isn't set up here for magnets. The change that the coupling makes in r²SCAN+rVV10 would leave a gap of 3.37 eV, but what it does to this partly filled shell there needn't hold in HSE06.", "The remaining notes are on the crystal's structure and ground state.", "The crystal's relaxation moved far from the starting structure.", "The crystal's relaxation began in space group R3 with 10 atoms in the primitive cell, and ended within 0.03 Å of the higher symmetry of space group R-3.", "The ground state's moments on plutonium are the spins alone, without the orbital moments that spin–orbit coupling brings. The real moments on plutonium, and their order, may be quite different, or they may vanish.", "The magnetic order is undecided, since the lowest states are too close to rank with confidence.", "A distortion to a lower symmetry strains the crystal by up to 0.5% and shifts atoms by up to 0.01 Å, which is averaged out in the structure that is given."]}, "run_times": {"this_property": ["HSE06 single point with band energies, 2 runs (10 atoms, 3×3×3 k-mesh, bands at 9 k-points, spin-polarised): 3.9 to 9.2 min each on 16 vCPUs (AMD EPYC).", "PBEsol+U single point, 3 runs (10 atoms, 12 k-points, spin-polarised): 32 to 65 s each on 4 vCPUs (Intel Xeon), summing to 2.3 min.", "PBEsol+U search for the lowest filling of the orbitals (10 atoms, 12 k-points, spin-polarised, light settings): 1.9 min on 4 vCPUs (Intel Xeon).", "Together these used 3.8 vCPU-hours."]}}